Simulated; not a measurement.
{"series": "Guests making the same hops into vacancies of amorphous Ni₆₀Nb₄₀, in which only the guest changes", "guest": "Pt", "host": "amorphous Ni₆₀Nb₄₀", "what": "One Pt atom on a site of Nb or Ni, hopping into a vacancy of that site's element beside it. A real glass needn't diffuse by vacancies, which can close up, above all when it's warm.", "method": "Plane-wave PAW DFT in our DFT code, in neutral cells at the host's own lattice, with a Gaussian smearing of 0.1 eV and no vibrational terms. r²SCAN relaxed the atoms to about 0.025 eV/Å, and ran climbing-image elastic bands to 0.06, at the one k-point (¼, ¼, ¼) and without the program's default test that a top has only one unstable direction. Its energies are single points with a search for lower electronic states, on a shifted 2×2×2 mesh, with a smooth cutoff centred on 570 eV, and are extrapolated to no smearing. PBEsol and RPBE have the same structures, scaled to the host's volume in that functional, with no relaxation or search of their own, so a very low barrier can come out negative. They start from r²SCAN's state, or for a foreign guest from V to Ni afresh, with a moment on it.", "search": "The learned potential PET-MAD-S 1.6 tried 96 random vacancies, each with up to three of its nearest like atoms. 64 stayed open at both ends of a hop with a barrier, and each took its easiest such hop. r²SCAN ran 12 of them for the host's own atom, and these are among those that it confirmed. So they aren't a fair sample of all its sites, and probably favour that atom over a guest. A guest starts from that atom's band. The potential also relaxed three bowed paths for it, and r²SCAN ran the lowest that went another way, if that was about as low. Other neighbours' hops, and the vacancy's way back round the guest, weren't tried.", "definitions": "The substitution energy is that of exchanging a host atom for the guest, with both elements as reservoirs. It and the binding count from any lower state to which the host relaxed once its atom was put back (host_settled_by_eV). A vacancy's formation energy is against its own element too. The binding is positive where the guest makes the vacancy cheaper to form. The barrier is the path's top over its start. The activation over the host's own atom is the guest's barrier, less that atom's on the same hop and less the binding. An element's reference is its crystal, relaxed in each functional: face-centred cubic Pt; body-centred cubic Nb; face-centred cubic Ni (μB an atom: 0.7 in r²SCAN, 0.6 in PBEsol, 0.7 in RPBE). A rate is (kT/h) exp(−barrier/kT), with that prefactor assumed, for a guest that is already at the start. It ignores the hop back, and so is no rate of diffusion. Neighbours lie within 0.45 Å of the sum of the two covalent radii. Charges and volumes are Bader's, and are null where the program warned of unstable basins at or beside the guest, and for Be, whose charges proved erratic. Moments are Hirshfeld's, and in a host that is otherwise no magnet a small one on the cell alone may be an artefact. atoms_near lists those within 3.6 Å of the guest, by their x, y and z from it in Å. band is at the one k-point, and gives each image's distance of the guest from its start in Å, and its energy in eV. Of the other bands, an unfinished one was usually stopped as too high, so its top is no saddle, and one to no well ends under 0.05 eV below its top. band's_warnings are the program's own codes. estimated_change_at_a_relaxed_volume_eV comes from the pressures and the bulk modulus, and isn't included in any value.", "lab_check": "This missed its check. In 14 cases in glasses of metals alone, changes between guests in the main method's mean activation over the host's own atom were set against those in measured activation energies of diffusion (Hahn et al., 1987; Dörner and Mehrer, 1991; Sharma et al., 1994; Faupel et al., 2003). They were off by a mean of 0.28 eV, or 99% of their measured size, and 3 of the 6 over 0.3 eV had the right sign. No barrier, binding, substitution energy or vacancy's energy was checked by itself.", "known_errors": "Sites differ, and one guest's barriers in one host scatter by a median 60% of their mean. A missed path leaves a barrier too high. Twice as many bowed paths from another seed moved 48 barriers by a mean of 0.000 eV (0.0% of their mean size). Going from the one k-point to the mesh moved 1309 barriers of voids and vacancies by a mean of 0.05 eV (5% of their mean size), and a 3×3×3 mesh then moved 16 voids' barriers by a mean of 0.02 eV (1% of their mean size). VASP's r²SCAN, on the same structures, differed from 23 barriers by a mean of 0.005 eV (0.5% of their mean size). The test of a top's order left 13 voids' barriers unchanged, 12 of them in metallic glasses. Three more, in trial cells of nitrides, gave no comparison, as the repeat found a lower start. No larger cell was tried.", "the_host": {"cells": "3 periodic cells with no surface, chosen from four or five for a low energy and no strong Bragg peak, though so small a cell can be partly ordered or demixed. Learned potentials quenched them from the melt (NEP89, under 1 GPa, at about 1, 2 and 6 K/ps). The learned PET-MAD-S 1.6 annealed each briefly and kept whichever of 580 or more local disturbances, swaps of unlike atoms among them, lowered it, and r²SCAN relaxed it to about zero stress. Such a glass can still settle further, and a deposited film can be more porous, less pure or crystalline.", "atoms_in_a_cell": {"Nb": 40, "Ni": 60}, "in_r²SCAN_without_spin": {"density_g_cm3": 8.9, "one_cell's_rough_bulk_modulus_GPa": 210, "states_at_the_Fermi_level_per_eV_and_atom": 0.9, "mean_Bader_charges_e": {"Nb": 0.94, "Ni": -0.62}}}, "over_the_hops": {"on_Nb_sites": {"substitution_energy_eV": {"count": 2, "mean": {"r²SCAN": -0.81, "PBEsol": -0.75, "RPBE": -0.73}, "r²SCAN's_range": [-1.06, -0.56], "r²SCAN's_standard_error": 0.25, "methods'_agreement_beyond_0.05_eV": {"on_each_member's_sign": {"agree": 2, "disagree": 0}, "on_each_pair's_order": {"agree": 1, "disagree": 0}}}, "binding_to_the_vacancy_eV": null, "barrier_eV": null, "activation_over_the_host's_own_atom_eV": null}, "on_Ni_sites": {"substitution_energy_eV": {"count": 2, "mean": {"r²SCAN": -0.62, "PBEsol": -0.45, "RPBE": -0.52}, "r²SCAN's_range": [-0.69, -0.54], "r²SCAN's_standard_error": 0.07, "methods'_agreement_beyond_0.05_eV": {"on_each_member's_sign": {"agree": 2, "disagree": 0}, "on_each_pair's_order": {"agree": 1, "disagree": 0}}}, "binding_to_the_vacancy_eV": {"count": 2, "mean": {"r²SCAN": 0.21, "PBEsol": 0.19, "RPBE": 0.18}, "r²SCAN's_range": [0.12, 0.31], "r²SCAN's_standard_error": 0.1, "methods'_agreement_beyond_0.05_eV": {"on_each_member's_sign": {"agree": 2, "disagree": 0}, "on_each_pair's_order": {"agree": 1, "disagree": 0}}}, "barrier_eV": {"count": 2, "mean": {"r²SCAN": 0.38, "PBEsol": 0.34, "RPBE": 0.27}, "r²SCAN's_range": [0.29, 0.46], "r²SCAN's_standard_error": 0.09, "methods'_agreement_beyond_0.05_eV": {"on_each_member's_sign": {"agree": 2, "disagree": 0}, "on_each_pair's_order": {"agree": 1, "disagree": 0}}}, "activation_over_the_host's_own_atom_eV": {"count": 2, "mean": {"r²SCAN": -0.17, "PBEsol": -0.15, "RPBE": -0.15}, "r²SCAN's_range": [-0.21, -0.12], "r²SCAN's_standard_error": 0.04, "methods'_agreement_beyond_0.05_eV": {"on_each_member's_sign": {"agree": 2, "disagree": 0}, "on_each_pair's_order": {"agree": 0, "disagree": 0, "too_close_to_tell": 1}}}}}, "hops": [{"hop": 1, "cell": 1, "between_sites_of": "Nb", "no_barrier": "Beside this guest, a host atom (Ni) moved into the vacancy, so the guest doesn't make this hop.", "no_binding": "The vacancy didn't stay open beside this guest.", "substitution_energy_eV": {"r²SCAN": -1.06, "PBEsol": -1.02, "RPBE": -0.96}, "barrier_of_the_host's_own_atom_eV": {"r²SCAN": 0.83, "PBEsol": 0.89, "RPBE": 0.91}, "vacancy's_formation_energy_with_no_guest_eV": {"r²SCAN": 2.83, "PBEsol": 2.92, "RPBE": 2.54}, "in_r²SCAN": {"with_no_vacancy": {"distance_from_the_site_Å": 0.2, "neighbours": {"Nb": {"count": 8, "shortest_Å": 2.79, "mean_Å": 2.97}, "Ni": {"count": 7, "shortest_Å": 2.7, "mean_Å": 2.88}}, "charge_e": -1.24, "volume_Å³": 20.9, "moment_μB": 0.0}, "at_the_start": {"neighbours": {"Nb": {"count": 7, "shortest_Å": 2.65, "mean_Å": 2.91}, "Ni": {"count": 7, "shortest_Å": 2.74, "mean_Å": 2.85}}, "charge_e": -1.25, "volume_Å³": 20.5, "moment_μB": 0.0, "atoms_near": "Nb 0.66 0.82 -2.44; Ni 2.25 -0.69 1.40; Ni 0.71 0.75 2.56; Nb -1.55 1.97 1.18; Ni -1.77 1.66 -1.36; Nb 0.01 -2.13 1.84; Nb -2.78 -0.51 -0.09; Ni -1.45 -0.64 -2.35; Nb 2.19 1.75 0.50; Ni 1.57 -2.41 -0.21; Ni -1.51 -0.25 2.54; Ni 2.72 -0.28 -1.18; Nb -1.03 -2.77 -0.79; Ni 0.66 -1.95 -2.41; Nb 0.24 3.37 -0.61"}}}, {"hop": 2, "cell": 1, "between_sites_of": "Nb", "no_barrier": "Beside this guest, a host atom (Ni) moved into the vacancy, so the guest doesn't make this hop.", "no_binding": "The vacancy didn't stay open beside this guest.", "substitution_energy_eV": {"r²SCAN": -0.56, "PBEsol": -0.48, "RPBE": -0.49}, "barrier_of_the_host's_own_atom_eV": {"r²SCAN": 0.77, "PBEsol": 0.83, "RPBE": 0.78}, "vacancy's_formation_energy_with_no_guest_eV": {"r²SCAN": 2.2, "PBEsol": 2.27, "RPBE": 2.02}, "in_r²SCAN": {"with_no_vacancy": {"distance_from_the_site_Å": 0.2, "neighbours": {"Nb": {"count": 5, "shortest_Å": 2.68, "mean_Å": 2.91}, "Ni": {"count": 8, "shortest_Å": 2.53, "mean_Å": 2.68}}, "charge_e": -0.99, "volume_Å³": 19.1, "moment_μB": 0.0}, "at_the_start": {"neighbours": {"Nb": {"count": 4, "shortest_Å": 2.66, "mean_Å": 2.85}, "Ni": {"count": 9, "shortest_Å": 2.51, "mean_Å": 2.73}}, "charge_e": -0.94, "volume_Å³": 19.3, "moment_μB": 0.0, "atoms_near": "Ni 1.82 -0.16 -1.72; Ni 0.30 -2.25 -1.12; Ni -1.33 2.23 0.15; Nb -2.52 -0.27 0.80; Ni 1.13 2.42 0.27; Nb -0.22 1.51 2.29; Ni -0.33 -0.46 -2.72; Ni -0.74 -1.14 2.47; Ni -2.11 0.82 -1.74; Ni -2.04 -1.64 -1.25; Ni 1.56 -0.53 2.40; Nb 0.31 2.05 -2.12; Nb 2.97 0.32 0.56; Ni 2.29 -2.07 -0.01; Ni 1.00 -2.83 1.98"}}}, {"hop": 3, "cell": 2, "between_sites_of": "Ni", "barrier_eV": {"r²SCAN": 0.46, "PBEsol": 0.43, "RPBE": 0.4}, "end_over_start_eV": {"r²SCAN": -0.72, "PBEsol": -0.8, "RPBE": -0.66}, "substitution_energy_eV": {"r²SCAN": -0.69, "PBEsol": -0.51, "RPBE": -0.59}, "binding_to_the_vacancy_eV": {"r²SCAN": 0.31, "PBEsol": 0.27, "RPBE": 0.25}, "activation_over_the_host's_own_atom_eV": {"r²SCAN": -0.21, "PBEsol": -0.19, "RPBE": -0.16}, "barrier_of_the_host's_own_atom_eV": {"r²SCAN": 0.36, "PBEsol": 0.36, "RPBE": 0.3}, "vacancy's_formation_energy_with_no_guest_eV": {"r²SCAN": 2.02, "PBEsol": 2.16, "RPBE": 1.91}, "log10_of_the_hop's_rate_per_s": {"100 °C": {"r²SCAN": 6.6, "PBEsol": 7.0, "RPBE": 7.6, "spread": 1.0}, "400 °C": {"r²SCAN": 9.7, "PBEsol": 9.9, "RPBE": 10.2, "spread": 0.5}}, "in_r²SCAN": {"with_no_vacancy": {"distance_from_the_site_Å": 0.1, "neighbours": {"Nb": {"count": 6, "shortest_Å": 2.53, "mean_Å": 2.82}, "Ni": {"count": 5, "shortest_Å": 2.47, "mean_Å": 2.57}}, "charge_e": -1.32, "volume_Å³": 19.4, "moment_μB": 0.0}, "at_the_start": {"neighbours": {"Nb": {"count": 6, "shortest_Å": 2.58, "mean_Å": 2.84}, "Ni": {"count": 4, "shortest_Å": 2.41, "mean_Å": 2.61}}, "charge_e": -1.3, "volume_Å³": 21.3, "moment_μB": 0.0, "atoms_near": "Ni 1.91 0.67 1.30; Nb -2.30 0.89 0.77; Nb -1.28 -2.25 -0.18; Ni -1.29 1.44 -1.76; Nb 0.60 -0.75 -2.49; Ni 2.42 0.49 -1.02; Ni 0.88 2.29 -1.19; Nb -0.28 -1.27 2.48; Nb 0.35 2.76 1.11; Ni -0.27 1.24 2.83; Nb -2.24 -0.62 -2.51"}, "at_the_top": {"neighbours": {"Nb": {"count": 4, "shortest_Å": 2.53, "mean_Å": 2.69}, "Ni": {"count": 4, "shortest_Å": 2.41, "mean_Å": 2.68}}, "charge_e": -1.2, "volume_Å³": 21.3, "moment_μB": 0.0, "atoms_near": "Ni 1.32 1.48 1.35; Nb -1.88 -1.70 -0.12; Ni 2.09 1.17 -0.96; Nb 0.17 -0.17 -2.58; Ni -1.31 1.75 -1.59; Nb -0.80 -0.64 2.56; Nb -2.42 1.40 0.73; Ni 0.43 -2.64 -1.43; Ni 2.96 -0.50 1.05; Ni 0.57 2.97 -0.98; Ni -0.03 -3.34 0.87; Nb 2.79 -1.17 -1.70; Ni -0.73 1.91 2.90"}, "moving_most_across_the_top": "the guest", "at_the_end": {"neighbours": {"Nb": {"count": 5, "shortest_Å": 2.67, "mean_Å": 2.79}, "Ni": {"count": 6, "shortest_Å": 2.49, "mean_Å": 2.62}}, "charge_e": -1.23, "volume_Å³": 20.2, "moment_μB": 0.0}, "jump_Å": 1.9, "neighbours_left_behind": 5, "other_atoms_that_moved_over_1_Å": [], "band": [[0.0, 0.0], [0.3, 0.16], [0.8, 0.49], [1.2, 0.23], [1.6, -0.38], [1.9, -0.58], [1.9, -0.62]], "moved_with_spin": false, "rise_in_the_cell's_pressure_from_start_to_top_GPa": -0.18, "estimated_change_at_a_relaxed_volume_eV": {"barrier": 0.0}}}, {"hop": 4, "cell": 3, "between_sites_of": "Ni", "barrier_eV": {"r²SCAN": 0.29, "PBEsol": 0.25, "RPBE": 0.14}, "end_over_start_eV": {"r²SCAN": -0.53, "PBEsol": -0.54, "RPBE": -0.45}, "substitution_energy_eV": {"r²SCAN": -0.54, "PBEsol": -0.39, "RPBE": -0.45}, "binding_to_the_vacancy_eV": {"r²SCAN": 0.12, "PBEsol": 0.1, "RPBE": 0.11}, "activation_over_the_host's_own_atom_eV": {"r²SCAN": -0.12, "PBEsol": -0.1, "RPBE": -0.14}, "barrier_of_the_host's_own_atom_eV": {"r²SCAN": 0.3, "PBEsol": 0.25, "RPBE": 0.17}, "vacancy's_formation_energy_with_no_guest_eV": {"r²SCAN": 1.45, "PBEsol": 1.59, "RPBE": 1.39}, "log10_of_the_hop's_rate_per_s": {"100 °C": {"r²SCAN": 9.0, "PBEsol": 9.5, "RPBE": 10.9, "spread": 1.9}, "400 °C": {"r²SCAN": 11.0, "PBEsol": 11.3, "RPBE": 12.1, "spread": 1.1}}, "in_r²SCAN": {"with_no_vacancy": {"distance_from_the_site_Å": 0.1, "neighbours": {"Nb": {"count": 7, "shortest_Å": 2.51, "mean_Å": 2.83}, "Ni": {"count": 4, "shortest_Å": 2.43, "mean_Å": 2.58}}, "charge_e": -1.41, "volume_Å³": 20.0, "moment_μB": 0.0}, "at_the_start": {"neighbours": {"Nb": {"count": 7, "shortest_Å": 2.52, "mean_Å": 2.8}, "Ni": {"count": 3, "shortest_Å": 2.43, "mean_Å": 2.57}}, "charge_e": -1.46, "volume_Å³": 21.2, "moment_μB": 0.0, "atoms_near": "Ni -0.81 -0.65 2.19; Nb -0.05 -1.97 -1.57; Ni 2.20 -0.66 -1.10; Nb -0.33 1.98 -1.67; Ni -2.32 0.38 -1.38; Nb 1.78 -0.70 1.95; Nb -0.01 1.86 2.07; Nb 2.21 1.74 -0.16; Nb -2.49 -1.34 0.42; Nb -0.24 -3.06 1.19; Ni -1.05 -0.51 -3.34"}, "at_the_top": {"neighbours": {"Nb": {"count": 6, "shortest_Å": 2.53, "mean_Å": 2.75}, "Ni": {"count": 2, "shortest_Å": 2.47, "mean_Å": 2.49}}, "charge_e": -1.36, "volume_Å³": 21.4, "moment_μB": 0.0, "atoms_near": "Ni -0.25 -1.30 2.09; Ni -1.89 -0.18 -1.63; Nb 0.26 1.39 -2.10; Nb 0.66 1.34 2.10; Nb 0.46 -2.32 -1.39; Nb -2.00 -1.91 0.27; Nb 2.14 -1.22 1.54; Nb 2.68 1.25 -0.40; Ni -1.88 2.31 -0.93; Ni 2.65 -1.08 -1.27; Ni 1.02 3.18 0.14; Nb -2.26 0.26 2.68"}, "moving_most_across_the_top": "the guest", "at_the_end": {"neighbours": {"Nb": {"count": 4, "shortest_Å": 2.56, "mean_Å": 2.7}, "Ni": {"count": 6, "shortest_Å": 2.44, "mean_Å": 2.56}}, "charge_e": -1.14, "volume_Å³": 19.6, "moment_μB": 0.0, "cell's_moment_μB": 2.4}, "jump_Å": 2.33, "neighbours_left_behind": 5, "other_atoms_that_moved_over_1_Å": [], "band": [[0.0, 0.0], [0.3, 0.1], [0.8, 0.29], [1.2, 0.1], [1.7, -0.21], [2.1, -0.43], [2.3, -0.52]], "moved_with_spin": false, "rise_in_the_cell's_pressure_from_start_to_top_GPa": -0.02, "estimated_change_at_a_relaxed_volume_eV": {"barrier": 0.0}}}], "run_times": ["r²SCAN relaxations and elastic bands in our DFT code, for a hop into a vacancy, 4 runs (99 atoms): 28 to 43 s each on one H200.", "searches for lower electronic states, and single points in r²SCAN, PBEsol and RPBE, in our DFT code, 7 runs (99 to 100 atoms): 1,724 to 6,297 s each on 16 vCPUs (AMD EPYC).", "a search for paths on the learned potential PET-MAD-S 1.6, 4 runs (99 atoms): 586 to 781 s each on 4 vCPUs (AMD EPYC, Intel Xeon).", "r²SCAN relaxations and elastic bands in our DFT code, for a hop into a vacancy, 4 runs (99 atoms): 21 to 47 s each on one H100.", "searches for lower electronic states, and single points in r²SCAN, PBEsol and RPBE, in our DFT code, 8 runs (99 to 100 atoms): 47 to 162 s each on one H100.", "r²SCAN relaxations in our DFT code, of a guest on the host's site, 4 runs (100 atoms): 174 to 203 s each on 8 vCPUs (AMD EPYC 9755).", "r²SCAN relaxation of an element's crystal in our DFT code, 3 runs (1 atoms): 10 to 24 s each on 8 vCPUs (AMD EPYC).", "PBEsol relaxation of an element's crystal in our DFT code, 3 runs (1 atoms): 7 to 13 s each on 8 vCPUs (AMD EPYC, Intel Xeon).", "RPBE relaxation of an element's crystal in our DFT code, 3 runs (1 atoms): 7 to 14 s each on 8 vCPUs (AMD EPYC)."]}